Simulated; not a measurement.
{"formula": "SnS", "space_group": "P-1", "property": "orbital make-up of the electronic states", "method": {"name": "r²SCAN+rVV10, with Löwdin's projections of the states", "program": "our DFT code", "known_error": "In our tests on 61 crystals, our DFT code and VASP agreed within 0.05 eV on a centre and 1 point on a share nine times in ten, but another choice of orbitals often changes a share by 10 to 60% of itself, and typically moves a centre by 0.1 eV, or by 0.3 for an early metal's d and 0.7 for a metal's p."}, "notes": ["Our DFT code projects the states on free atoms' orbitals, made orthogonal by Löwdin's method, and our own script averages over energy, so counts and shares are approximate.", "A shell's centre is the mean energy of the middle 80% of its filled states, over all its element's atoms, and its marks are the means around their 10% and 90% points. Its count includes its share of the bonds, so a formally empty shell has one too.", "Energies are from the valence-band top, and states are counted down to −17 eV. A shell may have gaps between its marks, so its centre is a mean and needn't be a level. Weight in a distant band can pull a mark far out, and the centre too.", "The shares of the highest filled and the lowest empty state are means over any states that are degenerate with them. Those within 0.3 eV can differ, since a flatter band nearby can outweigh that state.", "The rest of the states lies in shells that aren't named, such as most elements' outer s, or in no orbital, as between the atoms.", "These states are calculated without spin–orbit coupling, which would split Sn 5p."], "caution": "The crystal's structure or ground state is in some doubt; see the notes after the results.", "structure": {"cell": {"a": 5.819, "b": 5.918, "c": 6.058, "alpha": 77.24, "beta": 77.13, "gamma": 89.79}, "sites": [["Sn", "2i", 0.2207, 0.4695, 0.2477], ["Sn", "2i", 0.2765, 0.0718, 0.7425], ["S", "2i", 0.2009, 0.9203, 0.1925], ["S", "2i", 0.3005, 0.5074, 0.804]], "relaxed_in": "r²SCAN+rVV10", "starting_structure": "a calculated one from the Alexandria database"}, "values": {"filled_shells": {"Sn 5s": {"electrons_per_atom": 1.8, "centre_eV": -5.67, "lower_mark_eV": -9.6, "upper_mark_eV": -0.9}, "Sn 5p": {"electrons_per_atom": 1.8, "centre_eV": null, "lower_mark_eV": null, "upper_mark_eV": -1.2}, "S 3p": {"electrons_per_atom": 4.6, "centre_eV": -3.13, "lower_mark_eV": -6.5, "upper_mark_eV": -1.0}}, "shares_within_0.3_eV_of_the_valence_band_top_percent": {"S 3p": 43, "Sn 5s": 39, "Sn 5p": 16, "the rest": 3}, "shares_within_0.3_eV_of_the_conduction_band_bottom_percent": {"Sn 5p": 65, "Sn 5s": 17, "S 3p": 9, "the rest": 9}, "shares_of_the_highest_filled_state_percent": {"Sn 5s": 43, "S 3p": 41, "Sn 5p": 14, "the rest": 2}, "shares_of_the_lowest_empty_state_percent": {"Sn 5p": 67, "Sn 5s": 17, "S 3p": 6, "the rest": 10}}, "ground_state": {"method": "r²SCAN+rVV10", "program": "our DFT code", "energy_above_hull_meV_per_atom": 17, "magnetic_order": "none"}, "notes_on_the_results": {"notes": ["Part of Sn 5p lies far down, among the s bands, which pull its lower mark down to −13.0 eV, and can pull its centre too, which comes out at −4.42 eV, so neither is given as a value.", "The remaining notes are on the crystal's structure and ground state.", "The crystal lies 17 meV per atom above another structure of this formula, a measured one (COD 8104281) in space group Pnma.", "At its size, the gap in r²SCAN+rVV10 is typically 20 to 40% too narrow, by our tests, and can be under half the real one."]}, "run_times": {"this_property": ["Our DFT code, r²SCAN+rVV10 single point with density of states (8 atoms, 5×5×5 k-mesh, 10×10×10 k-mesh for the density of states): 30 s on 16 vCPUs (AMD EPYC)."]}}